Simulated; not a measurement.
{"title": "Infrared bands before and after a step. SiH₄(g) → SiH₃* + H*, at the two atoms of one dimer (bare Si and bare Si) on Si₀.₂₅Ge₀.₇₅(001)-2×1", "sort": "dissociative adsorption", "process": "epitaxy on Si₀.₂₅Ge₀.₇₅ from the vapour, or its doping, pretreatment or contamination", "equation": "SiH₄(g) → SiH₃* + H*", "surface": "Si₀.₂₅Ge₀.₇₅(001)-2×1: rows of dimers, eight to a cell. It is clean. The site is the two atoms of one dimer (Si and Si), which are bare. In the equation, * marks a group on the surface.", "molecules": ["silane"], "series": [{"series": "dissociative adsorption, as the crystal changes (reaction: SiH₄(g) → SiH₃* + H*; face: (001)-2×1; cover of the other sites: none; site: the two atoms of one dimer)", "what_changes": "the crystal", "here": "Si₀.₂₅Ge₀.₇₅, at the two atoms of one dimer (bare Si and bare Si)"}, {"series": "dissociative adsorption, as the reaction changes (crystal: Si₀.₂₅Ge₀.₇₅; face: (001)-2×1; cover of the other sites: none; at the two atoms of one dimer (bare Si and bare Si))", "what_changes": "the reaction", "here": "SiH₄(g) → SiH₃* + H*"}, {"series": "dissociative adsorption, as the strain changes (reaction: SiH₄(g) → SiH₃* + H*; crystal: Si₀.₂₅Ge₀.₇₅; face: (001)-2×1; cover of the other sites: none; at the two atoms of one dimer (bare Si and bare Si))", "what_changes": "the strain", "here": "none"}], "method": {"structures": "The slab has 7 atomic layers, and was built at the weighted mean of the r²SCAN+rVV10 lattice constants of Si and Ge. Its atoms are in one fixed random arrangement, apart from the site's, and other arrangements would give other values. Its lowest two layers are held, as is the underside's ending of H. The top's reconstruction and cover were chosen, and weren't tested against others. A learned potential (or in a few steps a rule) proposed the step's product, and r²SCAN+rVV10 in our DFT code relaxed it and the surface before the step. Lower forms may exist. The periodic cell is 15.84 by 15.84 Å at 90°, with about 10 Å of vacuum along z. For this record each method relaxed all but the 64 held atoms again, in that same cell, by our quasi-Newton optimiser on VASP's forces, to 0.015 eV/Å unless a doubt says otherwise.", "dft": "Plane-wave PAW DFT in VASP 6.6.1, with a cutoff of 520 eV, the single k-point (0.25, 0.25), Gaussian smearing of 0.02 eV, a dipole correction, and no spin unless a note says so. The slab's Ge has no semicore shells, but for some or all of the atoms that move. A value is r²SCAN+rVV10's unless it names another method.", "vibrations": "Each method's force constants are from central differences of its forces, at ±0.03 Å, or ±0.015 Å for an H on C, N, O, F or another H. Only the atoms whose positions are listed move: the added and the reacting groups, some other groups whose bond to H the step stretches, shortens or turns, and some of the atoms that hold them. The others are held in place, and atoms that a translation of the slab relates share their constants.", "bands": "A band gathers nearby modes with one assignment, and gives their summed intensity and their mean wavenumber, weighted by the intensities of r²SCAN+rVV10's modes. Another method's modes, and those with every moving H replaced by D, are matched by overlap, and left out where that is poor. Modes under 300 cm⁻¹ aren't given, nor the slab's own, nor most that are dark because like groups move out of phase. A band's coupling is the kinetic energy that the held neighbours would have as free masses, as a share of its own. It's stated from 4%, where the band is less sure, and the band is left out from 8%, or from 30% for a ligand's own motion. Some that are given still lie among the slab's own phonons, and would mix with them.", "assignments": "Our code makes the assignments, by each bond's share of the potential energy and the bends' kinetic energies. Shares are rough for bends, and for bonds in a ring or a bridge, so a name with a share under half is unsure too. “On” lists a group's bonded neighbours, and a dash says nothing of a bond's order. Symmetric and antisymmetric compare a bridge's bonds to like atoms, and otherwise the like bonds of the atom that is named first. A force constant is the Cartesian one between the bond's two atoms, along the bond, and not a valence one.", "intensities": "An intensity is the usual double-harmonic one, per mole of cells, for only the named directions of the field. The normal one is from the slope of the whole cell's dipole, so it includes the slab's screening, and is that for a field in the vacuum. That slope is found from the forces in fields of ±0.1 V/Å. The in-plane one sums both directions, from PBEsol's Born charges by perturbation theory, with no dipole correction. These are rough on so few k-points, and what their sum misses zero by is taken off the slab's own heavy atoms. ", "anharmonicity": "“With anharmonicity” is an estimate for stretches of H, which takes each bond as a Morse oscillator whose exponent is from DFT's forces at ±0.06 Å, with one exponent for all of a carbon's H. It's rough for hydrogen-bonded groups."}, "known_errors": ["Against 31 measured bands of groups on semiconductors, r²SCAN+rVV10's wavenumbers (with anharmonicity for stretches of H, and otherwise harmonic) are a median 0.6% off, or 12 cm⁻¹, with 12 too high. 30 are within 6%, and the worst is 7% off. Of 23 differences of 20 cm⁻¹ or more between like bands, 23 have the right sign, and their median error is 30%. That passed our marks, which were a median of 2.5%, nine in ten within 6%, four signs in five, and differences to 50%.", "Intensities weren't checked on surfaces. In 21 measured bands of 8 small gases, r²SCAN+rVV10's are a median 18% off, and lie between 0.7 and 1.6 times the measured ones, which are themselves unsure by 10 to 20%.", "On 10 structures, letting one more shell of atoms move moved the bands above 1200 cm⁻¹ by a median of under 0.1% (at most 0.9%), and moved or split the lower ones by a median 0.7% (at most 7.4%). The former's intensities of over 10 km/mol changed by a median of under 1% (at most 87%).", "On 10 structures, a cutoff of 800 eV with finer grids (or on a metal a finer k-mesh and semicore shells) moved the bands above 1200 cm⁻¹ by a median 0.4% (at most 0.9%), and moved or split the lower ones by a median 0.2% (at most 2.1%). The former's intensities of over 10 km/mol changed by a median 3% (at most 25%).", "Wavenumbers are unscaled, and are for this one structure at rest, with its periodic images moving in phase. Overtones, Fermi resonances, line widths, temperature, other conformers and sites, and coupling to groups that are held are all left out."], "after_the_step": {"moving_atoms": "Si₃H₄", "modes_given": "12 of 21", "bands": [{"assignment": "antisymmetric Si–H stretch of SiH₃ on Si", "at": "Si145", "modes": 1, "harmonic_per_cm": {"r²SCAN+rVV10": 2211, "rev-vdW-DF2": 2138, "PBEsol": 2148}, "with_anharmonicity_per_cm": 2134, "harmonic_with_D_per_cm": 1598, "normal_intensity_km_per_mol": {"r²SCAN+rVV10": 0.5, "rev-vdW-DF2": 0.4, "PBEsol": 0.4}, "in_plane_intensity_km_per_mol": {"PBEsol": 100}, "bond_Å": {"r²SCAN+rVV10": 1.486, "rev-vdW-DF2": 1.497, "PBEsol": 1.5}, "force_constant_eV_per_Å2": 16.6}, {"assignment": "Si–H stretch of SiH₃ on Si", "at": "Si145", "modes": 1, "harmonic_per_cm": {"r²SCAN+rVV10": 2203, "rev-vdW-DF2": 2130, "PBEsol": 2142}, "with_anharmonicity_per_cm": 2126, "harmonic_with_D_per_cm": 1590, "normal_intensity_km_per_mol": {"r²SCAN+rVV10": 22, "rev-vdW-DF2": 25, "PBEsol": 11}, "in_plane_intensity_km_per_mol": {"PBEsol": 67}, "bond_Å": {"r²SCAN+rVV10": 1.486, "rev-vdW-DF2": 1.498, "PBEsol": 1.5}, "force_constant_eV_per_Å2": 16.5}, {"assignment": "symmetric Si–H stretch of SiH₃ on Si", "at": "Si145", "modes": 1, "harmonic_per_cm": {"r²SCAN+rVV10": 2187, "rev-vdW-DF2": 2112, "PBEsol": 2126}, "with_anharmonicity_per_cm": 2109, "harmonic_with_D_per_cm": 1557, "normal_intensity_km_per_mol": {"r²SCAN+rVV10": 8.4, "rev-vdW-DF2": 8.0, "PBEsol": 15}, "in_plane_intensity_km_per_mol": {"PBEsol": 65}, "bond_Å": {"r²SCAN+rVV10": 1.488, "rev-vdW-DF2": 1.5, "PBEsol": 1.501}, "force_constant_eV_per_Å2": 16.4}, {"assignment": "Si–H stretch of SiH on two Ge and Si", "at": "Si11", "modes": 1, "harmonic_per_cm": {"r²SCAN+rVV10": 2152, "rev-vdW-DF2": 2065, "PBEsol": 2082}, "with_anharmonicity_per_cm": 2071, "harmonic_with_D_per_cm": 1548, "normal_intensity_km_per_mol": {"r²SCAN+rVV10": 12, "rev-vdW-DF2": 13, "PBEsol": 10}, "in_plane_intensity_km_per_mol": {"PBEsol": 8.4}, "bond_Å": {"r²SCAN+rVV10": 1.493, "rev-vdW-DF2": 1.508, "PBEsol": 1.509}, "force_constant_eV_per_Å2": 16.1}, {"assignment": "antisymmetric deformation of SiH₃ on Si", "at": "Si145", "modes": 2, "harmonic_per_cm": {"r²SCAN+rVV10": 934, "rev-vdW-DF2": 902, "PBEsol": 885}, "harmonic_with_D_per_cm": 669, "normal_intensity_km_per_mol": {"r²SCAN+rVV10": 3.7, "rev-vdW-DF2": 3.7, "PBEsol": 2.3}, "in_plane_intensity_km_per_mol": {"PBEsol": 110}}, {"assignment": "umbrella of SiH₃ on Si", "at": "Si145", "modes": 1, "harmonic_per_cm": {"r²SCAN+rVV10": 857, "rev-vdW-DF2": 830, "PBEsol": 805}, "harmonic_with_D_per_cm": 639, "normal_intensity_km_per_mol": {"r²SCAN+rVV10": 110, "rev-vdW-DF2": 110, "PBEsol": 100}, "in_plane_intensity_km_per_mol": {"PBEsol": 180}}, {"assignment": "bend of SiH on two Ge and Si", "at": "Si11", "modes": 2, "harmonic_per_cm": {"r²SCAN+rVV10": 611, "rev-vdW-DF2": 580, "PBEsol": 574}, "harmonic_with_D_per_cm": 462, "normal_intensity_km_per_mol": {"r²SCAN+rVV10": 0.3, "rev-vdW-DF2": 0.2, "PBEsol": 0.1}, "in_plane_intensity_km_per_mol": {"PBEsol": 760}}, {"assignment": "rock of SiH₃ on Si", "at": "Si145", "mixed_with": "motion of the slab's own bonds (17%)", "modes": 2, "harmonic_per_cm": {"r²SCAN+rVV10": 516, "rev-vdW-DF2": 495, "PBEsol": 485}, "range_per_cm": [516, 524], "harmonic_with_D_per_cm": 407, "normal_intensity_km_per_mol": {"r²SCAN+rVV10": 1.2, "rev-vdW-DF2": 1.3, "PBEsol": 1.0}, "in_plane_intensity_km_per_mol": {"PBEsol": 62}}, {"assignment": "Si–Si stretch of SiH₃ on Si", "at": "Si145", "share_percent": 75, "mixed_with": "motion of the slab's own bonds (23%)", "modes": 1, "harmonic_per_cm": {"r²SCAN+rVV10": 466, "rev-vdW-DF2": 450, "PBEsol": 451}, "normal_intensity_km_per_mol": {"r²SCAN+rVV10": 0.3, "rev-vdW-DF2": 0.2, "PBEsol": 0.4}, "in_plane_intensity_km_per_mol": {"PBEsol": 0.3}, "bond_Å": {"r²SCAN+rVV10": 2.331, "rev-vdW-DF2": 2.342, "PBEsol": 2.337}, "force_constant_eV_per_Å2": 9.3}], "agreement": "rev-vdW-DF2's wavenumbers lie a mean 3.7% below r²SCAN+rVV10's, and it agrees on the order of 8 of 8 pairs of bands 20 to 200 cm⁻¹ apart. PBEsol's wavenumbers lie a mean 4.3% below r²SCAN+rVV10's, and it agrees on the order of 8 of 8 pairs of bands 20 to 200 cm⁻¹ apart.", "positions_Å": "Si11 8.67 7.97 14.01; Si12 11.07 7.95 14.03; Si145 12.07 8.02 16.14; H146 8.20 8.01 15.43; H147 13.54 8.14 15.96; H148 11.58 9.19 16.91; H149 11.78 6.78 16.89"}, "difference_spectrum": {"about": "r²SCAN+rVV10's harmonic spectrum of the moving groups alone, after the step less before, for a field along the normal, with Gaussian lines 20 cm⁻¹ wide at half height. These are its largest peaks above 1000 cm⁻¹ that come from the bands given, each as the km/mol of one line of the same height. A band that only shifts makes a loss beside a gain, though one of the two can be too low or too weak to be listed. Gases aren't included. Nor are any groups that were held, whose intensities can change by as much or more, as an adsorbate screens or turns them.", "peaks": [{"per_cm": 2202, "gain": 24, "mostly": "Si–H stretch of SiH₃ on Si"}, {"per_cm": 2152, "gain": 12, "mostly": "Si–H stretch of SiH on two Ge and Si"}]}, "notes": ["No bands were calculated before the step, where the reacting site has only bare atoms."], "run_times": ["r²SCAN+rVV10 relaxation in VASP, after a rough warm-up in PBEsol (149 atoms): 1,202 s on 32 vCPUs (AMD EPYC).", "r²SCAN+rVV10 force constants and dipole derivatives by finite differences in VASP, after a rough warm-up in PBEsol, 2 runs (149 atoms): 8,215 to 10,946 s each on 32 vCPUs (AMD EPYC, Intel Xeon).", "r²SCAN+rVV10 forces in two fields along the normal in VASP, after a rough warm-up in PBEsol (149 atoms): 1,408 s on 32 vCPUs (AMD EPYC).", "rev-vdW-DF2 relaxation in VASP, after a rough warm-up in PBEsol (149 atoms): 2,474 s on 16 vCPUs (AMD EPYC).", "rev-vdW-DF2 force constants and dipole derivatives by finite differences in VASP, after a rough warm-up in PBEsol (149 atoms): 13,857 s on 16 vCPUs (AMD EPYC).", "rev-vdW-DF2 forces in two fields along the normal in VASP, after a rough warm-up in PBEsol (149 atoms): 1,324 s on 16 vCPUs (AMD EPYC).", "PBEsol relaxation in VASP, after a rough warm-up in PBEsol (149 atoms): 844 s on 16 vCPUs (Intel Xeon).", "PBEsol force constants and dipole derivatives by finite differences in VASP, after a rough warm-up in PBEsol (149 atoms): 7,554 s on 16 vCPUs (AMD EPYC).", "PBEsol Born charges by perturbation theory in VASP, after a rough warm-up in PBEsol (149 atoms): 2,970 s on 16 vCPUs (Intel Xeon).", "PBEsol forces in two fields along the normal in VASP, after a rough warm-up in PBEsol (149 atoms): 760 s on 16 vCPUs (AMD EPYC)."]}